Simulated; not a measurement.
{"formula": "C16H16Cl2N2O3", "space_group": "P-1", "property": "Bader charges", "method": {"name": "r²SCAN+rVV10, with Bader's analysis of the density", "program": "our DFT code", "known_error": "In our tests on over 100 crystals, our DFT code's and VASP's mean charges of an element differed by 0.01 e in the median, and by about 0.3 e at most, in perchlorates, where our DFT code's match a calculation with all the electrons."}, "notes": ["Sites are numbered by element in the order of the structure's list, and are given only where an element's atoms differ by 0.05 e or more.", "A Bader charge is not an oxidation state: in a salt it's usually smaller, and in an alloy it also counts how the atoms share the space.", "Our own script averages the atoms' charges, and gives any maximum of the density on a bond between two like atoms of a non-metal or metalloid to those atoms.", "The remaining notes are on the crystal's structure and ground state.", "In a crystal of molecules, the gap in r²SCAN+rVV10 was typically 35 to 45% narrower than by G₀W₀ in our tests."], "values": {"mean_charges_e": {"C": 0.23, "H": 0.13, "O": -1.2, "N": -0.83, "Cl": -0.25}, "charges_of_unlike_sites_e": {"C1": 0.67, "C2": 0.05, "C3": 0.06, "C4": 0.54, "C5": 0.02, "C6": -0.02, "C7": -0.03, "C8": -0.01, "C9": -0.01, "C10": 1.46, "C11": -0.03, "C12": 0.04, "C13": -0.03, "C14": 0.46, "C15": 0.02, "C16": 0.49, "H1": 0.12, "H2": 0.51, "H3": 0.09, "H4": 0.08, "H5": 0.06, "H6": 0.06, "H7": 0.04, "H8": 0.06, "H9": 0.12, "H10": 0.02, "H11": 0.08, "H12": 0.04, "H13": 0.13, "H14": 0.02, "H15": 0.64, "H16": 0.02, "O1": -1.15, "O2": -1.24, "O3": -1.21, "N1": -0.88, "N2": -0.77}, "mean_basin_volumes_Å3": {"C": 9.8, "H": 5.8, "O": 15.5, "N": 13.4, "Cl": 30.4}}, "structure": {"cell": {"a": 6.638, "b": 8.614, "c": 14.325, "alpha": 72.71, "beta": 81.44, "gamma": 82.29}, "sites": [["C", "2i", 0.0127, 0.1856, 0.3798], ["C", "2i", 0.0352, 0.1709, 0.2064], ["C", "2i", 0.04, 0.8726, 0.8668], ["C", "2i", 0.0563, 0.3749, 0.8394], ["C", "2i", 0.067, 0.8559, 0.698], ["C", "2i", 0.0769, 0.7144, 0.3121], ["C", "2i", 0.1125, 0.3474, 0.6751], ["C", "2i", 0.1331, 0.6881, 0.1466], ["C", "2i", 0.1801, 0.3911, 0.75], ["C", "2i", 0.1614, 0.7586, 0.3893], ["C", "2i", 0.1982, 0.732, 0.2212], ["C", "2i", 0.2213, 0.9462, 0.843], ["C", "2i", 0.251, 0.9295, 0.6784], ["C", "2i", 0.2988, 0.4773, 0.9063], ["C", "2i", 0.3283, 0.9756, 0.7493], ["C", "2i", 0.4428, 0.3726, 0.4064], ["H", "2i", 0.0411, 0.1515, 0.0598], ["H", "2i", 0.1246, 0.2354, 0.5243], ["H", "2i", 0.1746, 0.203, 0.3717], ["H", "2i", 0.2121, 0.3613, 0.6064], ["H", "2i", 0.2249, 0.7031, 0.0759], ["H", "2i", 0.3289, 0.4358, 0.7384], ["H", "2i", 0.3132, 0.5865, 0.8435], ["H", "2i", 0.3032, 0.5083, 0.9741], ["H", "2i", 0.3306, 0.9528, 0.6045], ["H", "2i", 0.301, 0.4269, 0.3748], ["H", "2i", 0.3443, 0.7816, 0.2106], ["H", "2i", 0.4234, 0.3839, 0.8977], ["H", "2i", 0.467, 0.0366, 0.7314], ["H", "2i", 0.4475, 0.6632, 0.6503], ["H", "2i", 0.5106, 0.2113, 0.5288], ["H", "2i", 0.5046, 0.4655, 0.4291], ["O", "2i", 0.1055, 0.4161, 0.9164], ["O", "2i", 0.3433, 0.7845, 0.3802], ["O", "2i", 0.3981, 0.2348, 0.4874], ["N", "2i", 0.0316, 0.7674, 0.4715], ["N", "2i", 0.1103, 0.8025, 0.5438], ["Cl", "2i", 0.2617, 0.2644, 0.1752], ["Cl", "2i", 0.3187, 1.0038, 0.9324]], "relaxed_in": "r²SCAN+rVV10", "starting_structure": "a measured one from the Crystallography Open Database"}, "ground_state": {"method": "r²SCAN+rVV10", "program": "our DFT code", "energy_above_hull_meV_per_atom": 301, "magnetic_order": "none"}, "notes_on_the_results": {"notes": ["The remaining notes are on the crystal's structure and ground state.", "Its volume ends 8% smaller than in the measured structure from which it began. The calculation leaves out thermal and zero-point expansion."]}, "run_times": {"this_property": ["Our DFT code, r²SCAN+rVV10 single point with Bader charges (78 atoms, 64 k-points): 42 s on 16 vCPUs (AMD EPYC)."]}}